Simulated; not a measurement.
{"fragment": "Al(CH3CH(CH3)O)I", "formula": "AlC3H7OI", "face": "Al₃Ti(110)", "about": "Part of a network of reactions for the thermal atomic layer deposition of Al3Ti on itself. The slab was cut from the crystal at rev-vdW-DF2's lattice (a = 3.833, c = 8.610 Å), and is 8.1 Å thick, with its lowest 57% of atoms held and Al outermost. In rev-vdW-DF2 it had the lowest surface energy of 23 endings of 9 low-index faces that aren't polar, each in its smallest cell, at chemical potentials midway between those of the film's equilibria with its two neighbouring solids. In rev-vdW-DF2's tests of this slab with Cl, CO and an adatom, a finer k-mesh than the energies' moved an energy of adsorption by up to 0.03 eV (1.9%), a wider cell (where the site was the same) by 0.007 eV (0.5%), and more held layers by 0.07 eV (4.5%), where the percentages are of those energies' mean size.", "method": "Plane-wave PAW DFT. rev-vdW-DF2 made the structures and vibrations, from starts that learned potentials proposed, and r²SCAN+rVV10, optB88-vdW and RPBE are single points on those structures. optB88-vdW is close kin to rev-vdW-DF2, so their agreement shows little, and RPBE has no dispersion, so it binds large fragments too weakly. A star marks what is adsorbed. Each fragment is alone in its cell on a clean face, where a film that grows is crowded and rough. Energies are electronic, with no zero-point energy unless they say so. The slab is Al66Ti18, with its lowest 48 atoms held, in a cell of 1.40 nm² by 25 Å, with a dipole correction. Its k-mesh is 2×2 shifted for structures and 3×3 shifted for energies, which are extrapolated from a Gaussian smearing of 0.2 eV. Each energy had a search for lower electronic states. rev-vdW-DF2's also tested for a magnet, and the other methods have spin only where it found one. Free molecules and solids were relaxed in rev-vdW-DF2 too, in cells and meshes of their own, and each method has one cutoff for them and the slab. Atoms count as bonded within 1.22 times the sum of their covalent radii plus 0.1 Å, and hollows of different stacking aren't told apart. Wavenumbers are with the slab held still, so by the reduced mass the stretch of a bond to one of its atoms is too low, by up to about half where that atom is much the lighter.", "search": "The learned potential PET-MAD relaxed 112 starts, which were made by docking it at random sites. It then tried 96 changes to the lowest. Another learned potential relaxed 144 more starts. DFT relaxed 5 of the proposed structures.", "known_errors": ["Against 9 binding energies of H, O and small molecules on Ru, Rh and Ir, derived from measurements, the mean absolute error was 0.33 eV (29% of the mean size) in rev-vdW-DF2, 0.49 (43%) in r²SCAN+rVV10, 0.33 (29%) in optB88-vdW and 0.29 (25%) in RPBE. In rev-vdW-DF2, all of them were too strong. RPBE's error is mostly that of NH₃ and two alkanes, which it binds too weakly or not at all. In rev-vdW-DF2, 7 differences between them of over 0.2 eV (0.61 on average) were 25% off, and 100% had the right sign. So rev-vdW-DF2 missed our pass mark (0.2 eV and 25%, with differences under 50% off and 85% right in sign). Trends between faces are barely tested. No measured case had a halogen, a precursor or a large ligand, or was on Mo or a compound.", "In all 26 whole reactions that were checked against tabulated enthalpies (of metal halides, carbonyls and RuO₄), all four methods put the way from the gaseous precursor to the film too far uphill, by a mean 1.6 to 1.9 eV a molecule (47% to 57% of the mean size). Their spread doesn't show this error, and how it's shared among the steps is unknown.", "A random 75 early fragments were searched again, about three times as hard and from another seed. In rev-vdW-DF2 that found a state over 0.1 eV lower (3% of a mean formation energy) in 6 of them, by at most 0.8 eV. The larger ones among them had had about 50 to 65 starts on PET-MAD, where later ones have 112."], "first_starts_that_became_something_else_on_PET-MAD": {"Al(CH3CH(CH3)O)* + I*": 16}, "formation_energy_eV": {"reaction": "Al(solid) + 3 CH4(g) + H2O(g) + HI(g) → Al(CH3CH(CH3)O)I* + 4 H2(g)", "rev-vdW-DF2": -1.66, "r²SCAN+rVV10": -1.57, "optB88-vdW": -1.92, "RPBE": -0.12, "range": "1.80 eV, 137% of their mean size (0.35 eV without RPBE)", "signs": "agree"}, "in_rev-vdW-DF2": {"bonded": "Al to 4 Al and 1 Ti; O to 1 Al", "bonds_to_the_slab_Å": {"Al1–Ti(s)": [2.6], "Al1–Al(s)": [2.78, 2.86, 2.94, 3.01], "O12–Al(s)": [1.92]}, "own_bonds_Å": {"C2–C6": 1.52, "C6–C8": 1.52, "Al1–O12": 1.85, "C6–O12": 1.47, "Al1–I13": 2.57}, "bader_charge_e": -0.7, "bader_charges_e": {"Al1": 0.97, "C2": 0.02, "C6": 0.44, "C8": 0.02, "O12": -1.46, "I13": -0.72}, "work_function_eV": {"clean": 4.3, "with_it": 4.09}, "d_band_centre_of_the_bonded_atoms_when_clean_eV": 1.23, "largest_move_of_a_slab_atom_Å": 0.18, "structure_Å": "Al1 0.00 0.00 1.31; C2 -2.87 1.00 3.49; H3 -3.65 1.33 2.78; H4 -3.23 1.20 4.51; H5 -2.74 -0.08 3.37; C6 -1.57 1.75 3.24; H7 -0.80 1.39 3.94; C8 -1.69 3.26 3.34; H9 -0.73 3.74 3.12; H10 -2.01 3.54 4.35; H11 -2.45 3.64 2.63; O12 -1.05 1.40 1.91; I13 1.09 -1.08 3.37; Ti(s) 0.06 -0.11 -1.29; Al(s) -1.33 -2.26 -0.02; Al(s) 1.44 2.04 -0.08; Al(s) 1.44 -2.29 -0.02; Al(s) -1.40 2.10 0.15"}, "run_times": ["a search for a fragment's poses with the learned potential PET-MAD (97 atoms): 799 s on 16 vCPUs (Intel Xeon).", "relaxations with a learned potential, and not DFT (97 atoms): 35 s on one shared H100.", "rev-vdW-DF2 relaxation of a slab, 6 runs (84 to 97 atoms): 22 to 326 s each on 16 vCPUs (AMD EPYC, Intel Xeon).", "rev-vdW-DF2 single point on a slab, with a search for lower electronic states, 3 runs (84 to 97 atoms): 16 to 248 s each on 16 vCPUs (AMD EPYC).", "r²SCAN+rVV10 single point on a slab, with a search for lower electronic states, 2 runs (84 to 97 atoms): 87 to 120 s each on 16 vCPUs (AMD EPYC).", "optB88-vdW single point on a slab, with a search for lower electronic states, 2 runs (84 to 97 atoms): 23 to 131 s each on 16 vCPUs (AMD EPYC, Intel Xeon).", "RPBE single point on a slab, with a search for lower electronic states, 2 runs (84 to 97 atoms): 21 to 48 s each on 16 vCPUs (AMD EPYC).", "rev-vdW-DF2 force constants of an adsorbate by finite differences in the DFT code, 3 runs (97 atoms): 304 to 1,524 s each on 16 vCPUs (AMD EPYC, Intel Xeon)."]}